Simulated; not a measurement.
{"material": "amorphous Ti₀.₈Zr₀.₂O₁.₂₂N₀.₅₂ on 4H-SiC", "family": "amorphous insulators on GaN and silicon carbide", "design": {"channel": "4H-SiC", "host": "Ti", "guest": "Zr", "share": 0.2, "nitrogen": 0.3}, "what": "one cell of amorphous Ti₀.₈Zr₀.₂O₁.₂₂N₀.₅₂", "formula": "Ti31Zr8N20O48", "method": "Quenched from the melt with the learned potential PET-MAD, which also gave the vibrations, and relaxed with its cell in r²SCAN (our DFT code). The gap with vibrations is from one snapshot, so its difference from the gap at rest is noisy. A gap is at Γ. It passes over one filled level for every 20 anions, and up to as many empty ones that are spread over fewer than ten atoms. The optical permittivity is from r²SCAN in VASP.", "check_against_measurements": {"summary": "Barriers for holes were compared with 18 photoemission values from three groups, mostly of simple oxides on GaN. A change of insulator within one group's values was 0.63 eV off, against 1.03 eV for predicting no change, but among the metal oxides alone it was hardly better than predicting no change. Barriers for electrons failed the same check (1.6 eV off, no better than no change), and oxynitrides, the interface's own dipole and the other properties are unchecked.", "properties": {"barrier for holes": {"bar": "missed, with an error in a change of 0.63 eV, where 0.5 was allowed and predicting no change gives 1.03", "least_change_taken_as_resolved": "0.65 eV"}}, "failed": {"barrier for electrons": "an error in a change of 1.63 eV, against a bar of 0.50 and 1.60 for predicting no change"}}, "known_limit": "Against 12 measured cases on GaN and SiC, ten of this method's conduction edges were within about 0.8 eV, as often high as low. MgO's was about 3 eV too low, and that of an oxide of Al and Ti 1.5 eV too high. So a change in the barrier for electrons between insulators was no better than predicting none.", "caveats": ["By our own rule, a cell is partly crystallised if its cations' strongest Bragg peak is over half a perfect crystal's. Glassy ones have 0.15 to 0.4 of it, and some lie between.", "The hybrid's gaps of these glasses can miss those of real films by about 2 eV either way. Silica's is 9.9 eV against a measured 8.9 (Afanas'ev and Stesmans, 2000), and MgO's barriers on GaN are 2.3 eV for holes and 0.1 for electrons, against a measured 1.2 and 2.8 (Supardan and colleagues, 2019)."], "quench_ps": 13.8, "partly_crystallised": false, "gap_ev": {"r2scan": 2.302, "hse06": 3.218, "dielectric_dependent_pbe0": 3.252, "dielectric_dependent_pbe0_with_vibrations": 3.135}, "cations": {"Ti": {"anions_around": 5.452, "median_bond_angstrom": 1.954}, "Zr": {"anions_around": 6.25, "median_bond_angstrom": 2.167}}, "largest_force_left_ev_angstrom": 0.039, "structure_from_learned_potential": {"lattice_angstrom": [[11.07, 0.0, 0.0], [0.0, 11.07, 0.0], [0.0, 0.0, 11.07]], "sites_fractional": [["Zr", 0.4924, 0.5453, 0.792], ["Ti", 0.7513, 0.7534, 0.7556], ["Ti", 0.2126, 0.7695, 0.7495], ["O", 0.2998, 0.9054, 0.8309], ["Ti", 0.5105, 0.0466, 0.2753], ["O", 0.7469, 0.5634, 0.1298], ["Ti", 0.5451, 0.3232, 0.0385], ["Zr", 0.5539, 0.8082, 0.4089], ["O", 0.6515, 0.7603, 0.0759], ["N", 0.1779, 0.4546, 0.2392], ["O", 0.5285, 0.5537, 0.5894], ["Ti", 0.6363, 0.9122, 0.0284], ["Zr", 0.7918, 0.0426, 0.279], ["O", 0.9696, 0.107, 0.2379], ["O", 0.743, 0.8871, 0.8756], ["N", 0.5928, 0.3943, 0.197], ["O", 0.3713, 0.7252, 0.6749], ["N", 0.2435, 0.0527, 0.0203], ["Ti", 0.7962, 0.7262, 0.2067], ["Ti", 0.0894, 0.6444, 0.5637], ["Ti", 0.1046, 0.0588, 0.1453], ["Ti", 0.7107, 0.2914, 0.7927], ["O", 0.0188, 0.0015, 0.0103], ["O", 0.8361, 0.8858, 0.6543], ["Zr", 0.9047, 0.8564, 0.9649], ["N", 0.1082, 0.326, 0.6685], ["O", 0.6044, 0.6759, 0.2875], ["Ti", 0.9314, 0.3797, 0.9818], ["Ti", 0.8575, 0.8624, 0.4725], ["O", 0.5722, 0.838, 0.5903], ["N", 0.9655, 0.5163, 0.5657], ["Zr", 0.4754, 0.8763, 0.7306], ["N", 0.8734, 0.6856, 0.8454], ["N", 0.5793, 0.3816, 0.742], ["O", 0.3976, 0.1853, 0.2889], ["O", 0.4964, 0.9994, 0.1073], ["Ti", 0.7923, 0.1384, 0.9855], ["O", 0.5213, 0.4795, 0.9737], ["Ti", 0.2931, 0.552, 0.3118], ["Ti", 0.2345, 0.2302, 0.9772], ["O", 0.637, 0.1533, 0.2658], ["O", 0.107, 0.2776, 0.3857], ["O", 0.1794, 0.6968, 0.28], ["N", 0.8812, 0.6056, 0.308], ["Ti", 0.9858, 0.2872, 0.2379], ["Ti", 0.3726, 0.9455, 0.0006], ["O", 0.1607, 0.2247, 0.1503], ["N", 0.8732, 0.3206, 0.3494], ["N", 0.6464, 0.2127, 0.9537], ["O", 0.7373, 0.7549, 0.4614], ["Ti", 0.2441, 0.3073, 0.2972], ["O", 0.2488, 0.4019, 0.9138], ["O", 0.8663, 0.8697, 0.3002], ["O", 0.1655, 0.9521, 0.2502], ["N", 0.7798, 0.9924, 0.079], ["O", 0.6932, 0.1185, 0.6695], ["O", 0.8714, 0.2416, 0.0821], ["N", 0.0847, 0.8144, 0.874], ["O", 0.7622, 0.6088, 0.6505], ["O", 0.3199, 0.8201, 0.0896], ["Ti", 0.5533, 0.1234, 0.5739], ["O", 0.4031, 0.683, 0.4156], ["O", 0.5388, 0.0257, 0.4472], ["Ti", 0.1851, 0.4437, 0.7582], ["Ti", 0.2731, 0.8308, 0.2466], ["Ti", 0.8468, 0.055, 0.6721], ["N", 0.8007, 0.3586, 0.6463], ["O", 0.2101, 0.1539, 0.8235], ["O", 0.9668, 0.7385, 0.4924], ["O", 0.0533, 0.2639, 0.9314], ["O", 0.3512, 0.6317, 0.8957], ["O", 0.8576, 0.1515, 0.826], ["Ti", 0.1411, 0.9808, 0.8797], ["Ti", 0.2858, 0.5447, 0.0132], ["Ti", 0.5109, 0.309, 0.3323], ["Zr", 0.0418, 0.5977, 0.1878], ["O", 0.4056, 0.8968, 0.3174], ["N", 0.7963, 0.4105, 0.8835], ["O", 0.6411, 0.9203, 0.2785], ["O", 0.2156, 0.5689, 0.4866], ["N", 0.9458, 0.4363, 0.1459], ["N", 0.3734, 0.4088, 0.3623], ["O", 0.3769, 0.5852, 0.1599], ["O", 0.5168, 0.9227, 0.9035], ["N", 0.1361, 0.6155, 0.7331], ["Ti", 0.8606, 0.495, 0.7386], ["Ti", 0.3755, 0.602, 0.5588], ["Ti", 0.0526, 0.1991, 0.7689], ["Zr", 0.5669, 0.5852, 0.1384], ["N", 0.131, 0.5993, 0.022], ["O", 0.5916, 0.7032, 0.7989], ["O", 0.0086, 0.4718, 0.8434], ["O", 0.8209, 0.028, 0.4662], ["N", 0.925, 0.7363, 0.1009], ["O", 0.7206, 0.4887, 0.4312], ["Ti", 0.7921, 0.4597, 0.2615], ["Ti", 0.6372, 0.4123, 0.5788], ["N", 0.5623, 0.2828, 0.4961], ["O", 0.9537, 0.1626, 0.6078], ["Ti", 0.0389, 0.6438, 0.8823], ["O", 0.3358, 0.4837, 0.6922], ["Ti", 0.8344, 0.6026, 0.4813], ["Zr", 0.9687, 0.3281, 0.5244], ["O", 0.0312, 0.0234, 0.7632], ["O", 0.3897, 0.2647, 0.0355], ["O", 0.45, 0.0489, 0.6748], ["O", 0.1551, 0.8057, 0.6081]]}, "structure_after_r2scan": {"lattice_angstrom": [[10.893, -0.181, 0.03], [-0.181, 11.364, -0.126], [0.03, -0.126, 10.87]], "sites_fractional": [["Zr", 0.5024, 0.5308, 0.804], ["Ti", 0.7481, 0.7529, 0.7374], ["Ti", 0.1996, 0.7774, 0.7436], ["O", 0.294, 0.9081, 0.8367], ["Ti", 0.4844, 0.0465, 0.2946], ["O", 0.7284, 0.558, 0.1264], ["Ti", 0.5539, 0.314, 0.0427], ["Zr", 0.5552, 0.8062, 0.4119], ["O", 0.6929, 0.7776, 0.052], ["N", 0.2087, 0.4636, 0.2087], ["O", 0.525, 0.547, 0.6028], ["Ti", 0.6145, 0.9229, 0.0835], ["Zr", 0.7847, 0.0453, 0.2818], ["O", 0.9567, 0.1107, 0.2352], ["O", 0.7602, 0.9006, 0.8338], ["N", 0.6134, 0.3593, 0.2046], ["O", 0.3698, 0.734, 0.6946], ["N", 0.2268, 0.0535, 0.02], ["Ti", 0.7951, 0.7051, 0.209], ["Ti", 0.0949, 0.6418, 0.5561], ["Ti", 0.0933, 0.0549, 0.1418], ["Ti", 0.7228, 0.2988, 0.7829], ["O", 0.9945, 0.0004, 0.0074], ["O", 0.8549, 0.879, 0.6269], ["Zr", 0.8654, 0.8539, 0.9728], ["N", 0.0994, 0.3434, 0.6755], ["O", 0.6128, 0.7037, 0.2559], ["Ti", 0.9328, 0.3809, 0.9782], ["Ti", 0.8698, 0.8533, 0.4531], ["O", 0.5865, 0.8255, 0.603], ["N", 0.9634, 0.5218, 0.5603], ["Zr", 0.4884, 0.8704, 0.7505], ["N", 0.8634, 0.6818, 0.8322], ["N", 0.5788, 0.3716, 0.7403], ["O", 0.3832, 0.1791, 0.302], ["O", 0.4663, 0.0166, 0.1228], ["Ti", 0.7902, 0.1365, 0.9678], ["O", 0.5561, 0.4617, 0.9787], ["Ti", 0.32, 0.5502, 0.3206], ["Ti", 0.2323, 0.2319, 0.976], ["O", 0.623, 0.1444, 0.2885], ["O", 0.0992, 0.3058, 0.3715], ["O", 0.1844, 0.6913, 0.2948], ["N", 0.8805, 0.5982, 0.2992], ["Ti", 0.9726, 0.2851, 0.2296], ["Ti", 0.3553, 0.9444, 0.005], ["O", 0.1515, 0.2235, 0.1465], ["N", 0.857, 0.3155, 0.3439], ["N", 0.6498, 0.2124, 0.9421], ["O", 0.7401, 0.7507, 0.4448], ["Ti", 0.2437, 0.3156, 0.2823], ["O", 0.2527, 0.4073, 0.9279], ["O", 0.8551, 0.8689, 0.2744], ["O", 0.1419, 0.9491, 0.252], ["N", 0.7592, 0.0043, 0.0747], ["O", 0.707, 0.1103, 0.6566], ["O", 0.8728, 0.2406, 0.0678], ["N", 0.0705, 0.8235, 0.8755], ["O", 0.758, 0.6062, 0.6375], ["O", 0.3085, 0.8218, 0.0967], ["Ti", 0.5576, 0.1145, 0.5843], ["O", 0.4241, 0.6747, 0.4291], ["O", 0.5383, 0.0058, 0.4606], ["Ti", 0.1731, 0.457, 0.7776], ["Ti", 0.2534, 0.834, 0.2547], ["Ti", 0.8617, 0.045, 0.6547], ["N", 0.7965, 0.3635, 0.6339], ["O", 0.2102, 0.1583, 0.8194], ["O", 0.9727, 0.7301, 0.474], ["O", 0.0588, 0.2767, 0.9224], ["O", 0.4118, 0.6178, 0.951], ["O", 0.8661, 0.1682, 0.8133], ["Ti", 0.1235, 0.9817, 0.8773], ["Ti", 0.2913, 0.5308, 0.0454], ["Ti", 0.5145, 0.2944, 0.3383], ["Zr", 0.0497, 0.5926, 0.1888], ["O", 0.3913, 0.8894, 0.3314], ["N", 0.8011, 0.4214, 0.8752], ["O", 0.622, 0.9253, 0.2608], ["O", 0.2292, 0.5628, 0.4907], ["N", 0.9502, 0.4327, 0.1427], ["N", 0.3781, 0.4038, 0.3593], ["O", 0.4095, 0.5892, 0.1794], ["O", 0.5142, 0.9018, 0.936], ["N", 0.137, 0.624, 0.7289], ["Ti", 0.8677, 0.5181, 0.7434], ["Ti", 0.3757, 0.6076, 0.5818], ["Ti", 0.054, 0.2037, 0.7613], ["Zr", 0.5668, 0.6249, 0.0845], ["N", 0.1567, 0.6152, 0.0263], ["O", 0.5993, 0.6953, 0.8088], ["O", 0.0129, 0.4967, 0.8618], ["O", 0.8329, 0.0189, 0.4586], ["N", 0.9382, 0.7092, 0.0793], ["O", 0.7074, 0.489, 0.4199], ["Ti", 0.7676, 0.444, 0.259], ["Ti", 0.6323, 0.4082, 0.5775], ["N", 0.5584, 0.2706, 0.5032], ["O", 0.9623, 0.1684, 0.5947], ["Ti", 0.0276, 0.6656, 0.9236], ["O", 0.3342, 0.4975, 0.7181], ["Ti", 0.8343, 0.6006, 0.4741], ["Zr", 0.9613, 0.3333, 0.522], ["O", 0.025, 0.028, 0.7495], ["O", 0.3886, 0.2641, 0.0409], ["O", 0.4673, 0.0368, 0.6983], ["O", 0.1558, 0.8046, 0.5942]]}, "run_times": ["r²SCAN and HSE06 on the channel's crystal in our DFT code (8 atoms): 8 s on 16 vCPUs (Intel Xeon).", "melt, quench and vibrations of the glass with PET-MAD, 6 runs (107 atoms): 1,417 to 2,162 s each on 4 vCPUs (AMD EPYC).", "r²SCAN relaxation of the glass in our DFT code, 6 runs (107 atoms): 285 to 845 s each on 16 vCPUs (Intel Xeon).", "levels of the glass in our DFT code, once with HSE06 and twice with dielectric-dependent PBE0, 6 runs (107 atoms): 449 to 634 s each on 16 vCPUs (Intel Xeon).", "melt and quench of the insulator on the channel with PET-MAD, 10 runs (277 atoms): 744 to 2,026 s each on 16 vCPUs (AMD EPYC).", "r²SCAN relaxation of the stack in our DFT code, 10 runs (373 atoms): 238 to 702 s each on 16 vCPUs (Intel Xeon)."]}